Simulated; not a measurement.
{"formula": "CaPtO3", "space_group": "Cmcm", "property": "relaxed structure and ground state", "method": {"name": "rev-vdW-DF2", "program": "VASP 6.6.1", "in_general": "The crystal is relaxed with density functional theory in VASP, a plane-wave PAW code, using rev-vdW-DF2, a nonlocal van der Waals functional, with spin. DFT starts from a learned potential's guess (PET-MAD or PET-OMat) where that lies near the starting structure, and from the starting structure too where the guess goes far. A few collinear magnetic orders are tried wherever a moment survives, and the relaxation keeps the starting symmetry unless such an order lowers it. All this is at 0 K, for perfectly ordered crystals, without zero-point energy, spin–orbit coupling or a Hubbard U. VASP gives the energies, forces and stresses, and our own optimiser moves the atoms and the cell, with the stress corrected for the finite cutoff."}, "values": {"volume_Å3_per_atom": 11.51, "density_g_per_cm3": 8.17, "formation_energy_eV_per_atom": -1.766, "band_gap_eV": 1.22, "least_direct_gap_eV": 1.32, "magnetic_order": "none"}, "structure": {"cell": {"a": 3.161, "b": 9.874, "c": 7.374}, "sites": [["Ca", "4c", 0, 0.2495, 0.25], ["Pt", "4a", 0, 0, 0], ["O", "4c", 0, 0.9155, 0.25], ["O", "8f", 0, 0.3708, 0.5469]], "relaxed_in": "rev-vdW-DF2", "starting_structure": "a measured one from the Crystallography Open Database", "before_relaxation": {"space_group": "Cmcm", "cell": {"a": 3.126, "b": 9.92, "c": 7.351}, "sites": [["Ca", "4c", 0, 0.25, 0.25], ["Pt", "4a", 0, 0, 0], ["O", "4c", 0, 0.9253, 0.25], ["O", "8f", 0, 0.377, 0.5451]]}}, "measured": ["Measured at an unlisted temperature: a = 3.126 Å, b = 9.920 Å and c = 7.351 Å (Ohgushi et al., Physics and Chemistry of Minerals, 2008; COD 9010961). That crystal was made under high pressure. The relaxed volume is 1.0% larger. In the measured cell, the relaxed fractional coordinates put every atom within 0.10 Å of its measured place."], "notes_on_the_results": {"notes": ["Relaxed CaPtO₃: space group Cmcm, 10 atoms in the primitive cell, 11.51 Å³ per atom, 8.17 g/cm³", "Neighbours: Ca has 8 O (2 at 2.28, 4 at 2.48 and 2 at 2.50 Å) [1 more O at 3.30 Å]. Pt has 6 O (2 at 2.02 and 4 at 2.06 Å) [PtO₆ octahedron, angles 80 to 100°]. O1 has 2 Pt at 2.02 Å (131° apart) and 2 Ca at 2.28 Å. O2 has 2 Pt at 2.06 Å (100° apart) and 3 Ca (2 at 2.48 and 1 at 2.50 Å). The shortest Ca–Pt distance is 3.08 Å, Ca–Ca 3.16 Å and Pt–Pt 3.16 Å.", "Formation energy: −1.766 eV per atom, from fcc Ca (space group Fm-3m), fcc Pt (space group Fm-3m) and O₂ molecules.", "Magnetism: no moments survive from a start with parallel spins.", "Band gap (rev-vdW-DF2): 1.22 eV, indirect, from a point near k = (0.45, 1, 0) to a point near k = (0.34, 1, 0.31). The least direct gap is 1.32 eV, at a point near k = (0.37, 1, 0). Here k is in the reciprocal axes of the conventional cell."]}, "run_times": {"this_calculation": ["VASP, rev-vdW-DF2 single point, 2 runs (10 atoms): 65 s (40 k-points, spin-polarised, light settings) and 65 s (160 k-points) on 16 vCPUs (AMD EPYC).", "The learned potential PET-OMat, finite-difference Hessian to precondition DFT's relaxation (10 atoms): 7 s on 4 vCPUs (Intel Xeon).", "VASP, rev-vdW-DF2 relaxation (10 atoms, 40 k-points, 3 steps): 99 s on 16 vCPUs (AMD EPYC).", "VASP, rev-vdW-DF2 single point with band energies (10 atoms, 96 k-points, bands at 132 k-points): 2.6 min on 16 vCPUs (Intel Xeon).", "Together these used 1.7 vCPU-hours."]}}